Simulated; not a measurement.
{"molecule": "FeCpCl(CO)", "what": "How carbonylchloro(cyclopentadienyl)iron ionises, takes up an electron and breaks into ions, in the gas", "formula": "C6H5ClFeO", "ligands": {"Cp": "cyclopentadienyl", "CO": "carbonyl"}, "about": "Each species is calculated as one molecule in vacuum, in its lowest form found. Molecules are chosen to fill series, and some have never been made.", "series": ["The ions of MCpCl(CO), in the gas", "The ions of FeCp(CO)X, in the gas", "The ions of FeCpCl(CO)ₙ, in the gas", "Ions by the loss of Cp from MCpCl(CO), in the gas", "Ions by the loss of Cp from FeCp(CO)X, in the gas", "Ions by the loss of Cp from FeCpCl(CO)ₙ, in the gas", "Ions by the loss of Cl from MCpCl(CO), in the gas", "Ions by the loss of X from FeCp(CO)X, in the gas", "Ions by the loss of Cl from FeCpCl(CO)ₙ, in the gas", "Ions by the loss of CO from MCpCl(CO), in the gas", "Ions by the loss of CO from FeCp(CO)X, in the gas"], "method": {"program": "PySCF 2.15.1, with density fitting. Our own code converges most of its orbitals, by direct minimisation, moves the atoms, and does some of its sums in a faster order.", "structures": "Relaxed in ωB97X-D3(BJ) and def2-TZVP (def2-SVP on C and H past 12 atoms), with core potentials beyond Kr, and with diffuse s and p functions for an anion. Differences of its forces gave the harmonic vibrations. Hirshfeld's charges and spins rest on spherical, spin-restricted Hartree–Fock atoms in their ground configurations, with fractional fillings.", "search": "A neutral's shapes, conformers and spins were searched with the learned potential OrbMol-v2, and then with DFT. Each ion was relaxed in its likely spins, first in def2-SVP, from the neutral's structure, from forms that the potential proposed and, with up to 8 atoms, from stretched and bent ones. It's the lowest form that any start reached, even if its bonds changed. Other isomers weren't searched for, and may lie lower.", "energies": "Differences of single points on those structures, with all electrons and scalar relativity (X2C), in x2c-TZVPPall with diffuse s, p and d functions (on H, x2c-TZVPall with a diffuse s). Each electronic state is the lowest found in ωB97X-D3(BJ), and the other methods start from it. Open shells are unrestricted, and so is a singlet where that was found to lower it. The main method is ωB97M-V, whose VV10 term is added after convergence, and B2GP-PLYP is a double hybrid. Each species has the spin that is lowest in ωB97M-V, unless all three other functionals put another lower. PBE0, and r²SCAN more so, tend to spread a hole or an extra electron too widely, which makes such ions too stable. An anion counts only if it holds its electron, in ωB97M-V and at its own structure, since the energy of one that doesn't depends on the basis.", "shared_terms": "Every method's value includes the same spin–orbit shift, from two-component X2C with Boettger's screening, in a split-valence basis, with 30% exact and 70% non-collinear Slater exchange, whose spin part is scaled where a transition metal's spin would otherwise change. In tests that scaling itself lowered a state by up to 0.14 eV (2% of an ionisation energy), and which states had it isn't recorded. The shift can also miss much of a degenerate level's lowering, which matters most in small radicals of heavy metals. Adiabatic values and thresholds are for 0 K, with the same unscaled zero-point energies. Vertical ones have none. An affinity is positive where the anion lies below the neutral.", "neutrals_whose_search_was_refined_in_PBE0-D3(BJ)_in_dft": ["FeCpCl(CO)", "Cp", "CO"]}, "checks_against_measurements": ["On 24 measured vertical ionisation energies of transition metals' compounds (d⁰ and d¹⁰ halides and oxides, metallocenes and two carbonyls), ωB97M-V is off by a mean of 0.22 eV (2.3%), which passes the limit of 5% that was set beforehand, as do its trends. It had no case like this one, so this counts as unchecked.", "On 23 measured adiabatic ionisation energies of transition metals' compounds (small oxides, carbonyls, Cp compounds and three monofluorides), ωB97M-V is off by a mean of 0.22 eV (2.9%), which passes the limit of 5% that was set beforehand, as do its trends. It had no case like this one, so this counts as unchecked.", "On 36 measured adiabatic electron affinities of transition metals' compounds (mostly oxides and carbonyls, with only two halides), ωB97M-V is off by a mean of 0.20 eV (9.8%), which passes the limit of 12% that was set beforehand, as do its trends. It had no case like this one, so this counts as unchecked.", "On 14 measured vertical detachment energies (two thirds of them of metal halides' closed-shell anions), ωB97M-V is off by a mean of 0.13 eV (2.7%), but that is too few to judge. It gave no value for 1 more. Its mean signed error is -2.0%, and its largest is 0.22 eV. Its differences between related molecules are 17% off, and 5 of the 5 that are clearly not zero have the right sign. The other methods' mean errors are PBE0-D3(BJ) 11.1% on 14, r²SCAN-D4 15.0% on 14, B2GP-PLYP-D3(BJ) 5.4% on 14, CCSD(T) 1.2% on 14.", "On 16 measured thresholds of dissociative ionisation (of halomethanes, three hydrides and three carbonyls), ωB97M-V is off by a mean of 0.25 eV (2.1%), which passes the limit of 3% that was set beforehand, as do its trends. It had no case like this one, so this counts as unchecked.", "Vertical affinities and the other thresholds have no check of their own."], "check_of_the_search": "120 of these molecules, of up to 25 atoms, were drawn at random and calculated again from other starts, with twice the search. Of 63 main-group ones, 59 kept their ionisation energies and adiabatic affinity within 0.05 eV (about 0.5% of an ionisation energy), and in 1 a value changed by over 0.2 eV or only one search found the ion. Of 57 with a transition metal, 54 kept their ionisation energies and adiabatic affinity within 0.05 eV (about 0.5% of an ionisation energy), and in none a value changed by over 0.2 eV or only one search found the ion.", "check_in_a_second_code": "Psi4 1.11 repeated ωB97M-V's single points for 56 small molecules drawn at random, from its own first guess and with no search for the electronic state. Of 99 adiabatic ionisation energies and affinities, 88 agree within 0.02 eV (about 0.2% of an ionisation energy, or 1% of an affinity), and 9 differ by over 0.1 eV. In 8 of those Psi4's total energies are the higher, as they would be if it stopped in a higher state. The median difference is 0.3 meV. ", "doubts": ["Some of these results are doubtful; see the notes after them."], "ionisation": {"vertical_ionisation_energy": {"eV": {"ωB97M-V": 7.93, "PBE0-D3(BJ)": 7.7, "r²SCAN-D4": 7.63, "B2GP-PLYP-D3(BJ)": 8.09}, "agreement": "They agree on its sign, and span 0.46 eV (6% of ωB97M-V's).", "of_which_eV": {"spin–orbit": 0.0}}, "adiabatic_ionisation_energy": {"eV": {"ωB97M-V": 7.6, "PBE0-D3(BJ)": 7.47, "r²SCAN-D4": 7.51, "B2GP-PLYP-D3(BJ)": 7.85}, "agreement": "They agree on its sign, and span 0.38 eV (5% of ωB97M-V's).", "of_which_eV": {"zero-point": -0.02, "spin–orbit": 0.0}}, "the_ion's_relaxation_from_the_neutral's_structure_in_ωB97M-V_eV": -0.31, "the_orbital_that_is_emptied_in_ωB97M-V": {"percent_on": {"Fe 3d": 80, "Cl 3p": 12}, "rms_radius_Å": 1.3, "without_that_electron_it_is_a": "quartet"}}, "attachment": {"vertical_electron_affinity": {"eV": {"ωB97M-V": 1.32, "PBE0-D3(BJ)": 1.3, "r²SCAN-D4": 1.55, "B2GP-PLYP-D3(BJ)": 0.87}, "agreement": "They agree on its sign, and span 0.68 eV (52% of ωB97M-V's).", "of_which_eV": {"spin–orbit": 0.0}}, "adiabatic_electron_affinity": {"eV": {"ωB97M-V": 1.67, "PBE0-D3(BJ)": 1.81, "r²SCAN-D4": 1.69, "B2GP-PLYP-D3(BJ)": 1.29}, "agreement": "They agree on its sign, and span 0.52 eV (31% of ωB97M-V's).", "of_which_eV": {"zero-point": 0.1, "spin–orbit": 0.0}}, "anion's_vertical_detachment_energy": {"eV": {"ωB97M-V": 2.45, "PBE0-D3(BJ)": 2.4, "r²SCAN-D4": 2.47, "B2GP-PLYP-D3(BJ)": 1.99}, "agreement": "They agree on its sign, and span 0.48 eV (20% of ωB97M-V's).", "of_which_eV": {"spin–orbit": 0.0}}, "the_ion's_relaxation_from_the_neutral's_structure_in_ωB97M-V_eV": -0.25, "the_extra_electron's_orbital_in_the_relaxed_anion_in_ωB97M-V": {"percent_on": {"Fe 3d": 70, "C 2p": 14, "O 2p": 7, "Cl 3p": 5}, "rms_radius_Å": 1.5, "without_that_electron_it_is_a": "quintet"}}, "breaking": {"a_threshold_is": "The least energy that an electron has to bring, for two parts at rest in their lowest forms. An ion can appear later than that, since no barrier or rate of breaking is calculated, and attachment happens only at the molecule's resonances, which aren't calculated either. A negative threshold means that the step gives out energy. To break a bond into neutrals or an ion pair, an electron usually has to excite the molecule first, which can take several eV more than the energy given. Only the breaks that are listed were calculated, and another, such as one within a ligand or the loss of H2 or HX, may need less.", "breaks": [{"parts": [{"species": "FeCl(CO)", "name": "carbonylchloroiron", "spins": {"FeCl(CO)": "quartet", "FeCl(CO)⁺": "quintet", "FeCl(CO)⁻": "triplet"}, "in_ωB97M-V_eV": {"adiabatic ionisation energy": 8.01, "adiabatic electron affinity": 1.42}}, {"species": "Cp", "name": "cyclopentadienyl radical", "spins": {"Cp": "doublet", "Cp⁺": "triplet", "Cp⁻": "singlet"}, "in_ωB97M-V_eV": {"adiabatic ionisation energy": 8.32, "adiabatic electron affinity": 1.78}}], "thresholds": [{"bond dissociation energy at 0 K": "FeCpCl(CO) → FeCl(CO) + Cp", "eV": {"ωB97M-V": 2.58, "PBE0-D3(BJ)": 2.37, "r²SCAN-D4": 2.65, "B2GP-PLYP-D3(BJ)": 2.78}, "agreement": "They agree on its sign, and span 0.41 eV (16% of ωB97M-V's).", "of_which_eV": {"zero-point": -0.2, "spin–orbit": 0.0}}, {"dissociative ionisation": "e⁻ + FeCpCl(CO) → FeCl(CO)⁺ + Cp + 2 e⁻", "eV": {"ωB97M-V": 10.6, "PBE0-D3(BJ)": 10.58, "r²SCAN-D4": 11.23, "B2GP-PLYP-D3(BJ)": 10.63}, "agreement": "They agree on its sign, and span 0.65 eV (6% of ωB97M-V's).", "of_which_eV": {"zero-point": -0.21, "spin–orbit": 0.0}, "dissociation_energy_of_FeCpCl(CO)⁺_into_these_in_ωB97M-V_eV": 2.99}, {"dissociative ionisation": "e⁻ + FeCpCl(CO) → FeCl(CO) + Cp⁺ + 2 e⁻", "eV": {"ωB97M-V": 10.9, "PBE0-D3(BJ)": 10.61, "r²SCAN-D4": 10.85, "B2GP-PLYP-D3(BJ)": 10.96}, "agreement": "They agree on its sign, and span 0.35 eV (3% of ωB97M-V's).", "of_which_eV": {"zero-point": -0.12, "spin–orbit": 0.0}, "dissociation_energy_of_FeCpCl(CO)⁺_into_these_in_ωB97M-V_eV": 3.3}, {"dissociative attachment": "e⁻ + FeCpCl(CO) → FeCl(CO)⁻ + Cp", "eV": {"ωB97M-V": 1.17, "PBE0-D3(BJ)": 1.01, "r²SCAN-D4": 1.19, "B2GP-PLYP-D3(BJ)": 1.29}, "agreement": "They agree on its sign, and span 0.28 eV (24% of ωB97M-V's).", "of_which_eV": {"zero-point": -0.19, "spin–orbit": 0.0}, "dissociation_energy_of_FeCpCl(CO)⁻_into_these_in_ωB97M-V_eV": 2.84}, {"dissociative attachment": "e⁻ + FeCpCl(CO) → FeCl(CO) + Cp⁻", "eV": {"ωB97M-V": 0.8, "PBE0-D3(BJ)": 0.64, "r²SCAN-D4": 0.96, "B2GP-PLYP-D3(BJ)": 0.94}, "agreement": "They agree on its sign, and span 0.32 eV (40% of ωB97M-V's).", "of_which_eV": {"zero-point": -0.2, "spin–orbit": 0.0}, "dissociation_energy_of_FeCpCl(CO)⁻_into_these_in_ωB97M-V_eV": 2.47}, {"ion pair": "e⁻ + FeCpCl(CO) → FeCl(CO)⁺ + Cp⁻ + e⁻", "eV": {"ωB97M-V": 8.81, "PBE0-D3(BJ)": 8.85, "r²SCAN-D4": 9.54, "B2GP-PLYP-D3(BJ)": 8.79}, "agreement": "They agree on its sign, and span 0.75 eV (9% of ωB97M-V's).", "of_which_eV": {"zero-point": -0.21, "spin–orbit": 0.0}}]}, {"parts": [{"species": "FeCp(CO)", "name": "carbonyl(cyclopentadienyl)iron", "spins": {"FeCp(CO)": "quartet", "FeCp(CO)⁺": "quintet", "FeCp(CO)⁻": "triplet"}, "in_ωB97M-V_eV": {"adiabatic ionisation energy": 6.94, "adiabatic electron affinity": 0.55}}, {"species": "Cl", "name": "chlorine atom", "spins": {"Cl": "doublet", "Cl⁺": "triplet", "Cl⁻": "singlet"}, "in_ωB97M-V_eV": {"adiabatic ionisation energy": 12.99, "adiabatic electron affinity": 3.59}}], "thresholds": [{"bond dissociation energy at 0 K": "FeCpCl(CO) → FeCp(CO) + Cl", "eV": {"ωB97M-V": 3.45, "PBE0-D3(BJ)": 3.26, "r²SCAN-D4": 3.48, "B2GP-PLYP-D3(BJ)": 3.54}, "agreement": "They agree on its sign, and span 0.28 eV (8% of ωB97M-V's).", "of_which_eV": {"zero-point": -0.06, "spin–orbit": -0.04}}, {"dissociative ionisation": "e⁻ + FeCpCl(CO) → FeCp(CO)⁺ + Cl + 2 e⁻", "eV": {"ωB97M-V": 10.39, "PBE0-D3(BJ)": 10.32, "r²SCAN-D4": 10.89, "B2GP-PLYP-D3(BJ)": 10.39}, "agreement": "They agree on its sign, and span 0.57 eV (5% of ωB97M-V's).", "of_which_eV": {"zero-point": -0.09, "spin–orbit": -0.04}, "dissociation_energy_of_FeCpCl(CO)⁺_into_these_in_ωB97M-V_eV": 2.79}, {"dissociative ionisation": "e⁻ + FeCpCl(CO) → FeCp(CO) + Cl⁺ + 2 e⁻", "eV": {"ωB97M-V": 16.43, "PBE0-D3(BJ)": 16.23, "r²SCAN-D4": 16.51, "B2GP-PLYP-D3(BJ)": 16.43}, "agreement": "They agree on its sign, and span 0.28 eV (2% of ωB97M-V's).", "of_which_eV": {"zero-point": -0.06, "spin–orbit": -0.01}, "dissociation_energy_of_FeCpCl(CO)⁺_into_these_in_ωB97M-V_eV": 8.83}, {"dissociative attachment": "e⁻ + FeCpCl(CO) → FeCp(CO)⁻ + Cl", "eV": {"ωB97M-V": 2.9, "PBE0-D3(BJ)": 2.69, "r²SCAN-D4": 2.62, "B2GP-PLYP-D3(BJ)": 2.63}, "agreement": "They agree on its sign, and span 0.28 eV (10% of ωB97M-V's).", "of_which_eV": {"zero-point": -0.12, "spin–orbit": -0.04}, "dissociation_energy_of_FeCpCl(CO)⁻_into_these_in_ωB97M-V_eV": 4.57}, {"dissociative attachment": "e⁻ + FeCpCl(CO) → FeCp(CO) + Cl⁻", "eV": {"ωB97M-V": -0.14, "PBE0-D3(BJ)": -0.26, "r²SCAN-D4": -0.09, "B2GP-PLYP-D3(BJ)": 0.03}, "agreement": "They leave its sign open, as one is within 0.05 eV of zero, and span 0.29 eV (207% of ωB97M-V's).", "of_which_eV": {"zero-point": -0.06, "spin–orbit": 0.0}, "dissociation_energy_of_FeCpCl(CO)⁻_into_these_in_ωB97M-V_eV": 1.53}, {"ion pair": "e⁻ + FeCpCl(CO) → FeCp(CO)⁺ + Cl⁻ + e⁻", "eV": {"ωB97M-V": 6.8, "PBE0-D3(BJ)": 6.8, "r²SCAN-D4": 7.32, "B2GP-PLYP-D3(BJ)": 6.88}, "agreement": "They agree on its sign, and span 0.52 eV (8% of ωB97M-V's).", "of_which_eV": {"zero-point": -0.09, "spin–orbit": 0.0}}]}, {"parts": [{"species": "FeCpCl", "name": "chloro(cyclopentadienyl)iron", "spins": {"FeCpCl": "quintet", "FeCpCl⁺": "quartet", "FeCpCl⁻": "quartet"}, "in_ωB97M-V_eV": {"adiabatic ionisation energy": 8.43, "adiabatic electron affinity": 1.27}}, {"species": "CO", "name": "carbon monoxide", "spins": {"CO": "singlet", "CO⁺": "doublet"}, "in_ωB97M-V_eV": {"adiabatic ionisation energy": 14.21}, "notes": ["No form of CO⁻ was found that holds its electron and lies less than 1 eV above CO, in ωB97X-D3(BJ) and without zero-point energy."]}], "thresholds": [{"bond dissociation energy at 0 K": "FeCpCl(CO) → FeCpCl + CO", "eV": {"ωB97M-V": 0.22, "PBE0-D3(BJ)": 0.34, "r²SCAN-D4": 0.99, "B2GP-PLYP-D3(BJ)": 0.32}, "agreement": "They agree on its sign, and span 0.77 eV (350% of ωB97M-V's).", "of_which_eV": {"zero-point": -0.13, "spin–orbit": 0.0}}, {"dissociative ionisation": "e⁻ + FeCpCl(CO) → FeCpCl⁺ + CO + 2 e⁻", "eV": {"ωB97M-V": 8.65, "PBE0-D3(BJ)": 8.66, "r²SCAN-D4": 9.02, "B2GP-PLYP-D3(BJ)": 8.89}, "agreement": "They agree on its sign, and span 0.37 eV (4% of ωB97M-V's).", "of_which_eV": {"zero-point": -0.17, "spin–orbit": 0.0}, "dissociation_energy_of_FeCpCl(CO)⁺_into_these_in_ωB97M-V_eV": 1.05}, {"dissociative ionisation": "e⁻ + FeCpCl(CO) → FeCpCl + CO⁺ + 2 e⁻", "eV": {"ωB97M-V": 14.43, "PBE0-D3(BJ)": 14.32, "r²SCAN-D4": 14.82, "B2GP-PLYP-D3(BJ)": 14.34}, "agreement": "They agree on its sign, and span 0.50 eV (3% of ωB97M-V's).", "of_which_eV": {"zero-point": -0.12, "spin–orbit": 0.0}, "dissociation_energy_of_FeCpCl(CO)⁺_into_these_in_ωB97M-V_eV": 6.83}, {"dissociative attachment": "e⁻ + FeCpCl(CO) → FeCpCl⁻ + CO", "eV": {"ωB97M-V": -1.05, "PBE0-D3(BJ)": -0.71, "r²SCAN-D4": -0.25, "B2GP-PLYP-D3(BJ)": -0.97}, "agreement": "They agree on its sign, and span 0.80 eV (76% of ωB97M-V's).", "of_which_eV": {"zero-point": -0.18, "spin–orbit": 0.0}, "dissociation_energy_of_FeCpCl(CO)⁻_into_these_in_ωB97M-V_eV": 0.63}, {"ion pair": "e⁻ + FeCpCl(CO) → FeCpCl⁻ + CO⁺ + e⁻", "eV": {"ωB97M-V": 13.17, "PBE0-D3(BJ)": 13.27, "r²SCAN-D4": 13.59, "B2GP-PLYP-D3(BJ)": 13.05}, "agreement": "They agree on its sign, and span 0.54 eV (4% of ωB97M-V's).", "of_which_eV": {"zero-point": -0.17, "spin–orbit": 0.0}}]}], "notes": ["In ωB97M-V the lowest dissociative ionisation here is e⁻ + FeCpCl(CO) → FeCpCl⁺ + CO + 2 e⁻, at 8.65 eV. It's the lowest in the other methods too.", "In ωB97M-V the lowest dissociative attachment here is e⁻ + FeCpCl(CO) → FeCpCl⁻ + CO, at -1.05 eV. It's the lowest in the other methods too."]}, "structures": [{"species": "FeCpCl(CO)", "spin": "triplet", "⟨S²⟩_in_ωB97M-V": 2.04, "spins_relaxed": ["singlet", "triplet", "quintet"], "electronic_energies_of_other_low_spins_over_this_one_eV": {"quintet": {"ωB97M-V": 0.06, "PBE0-D3(BJ)": 0.02, "r²SCAN-D4": 0.44, "B2GP-PLYP-D3(BJ)": 0.09}, "singlet": {"ωB97M-V": 0.3, "PBE0-D3(BJ)": 0.29, "r²SCAN-D4": 0.08, "B2GP-PLYP-D3(BJ)": 0.41, "note": "This is a mixture of spins (⟨S²⟩ is 0.69 in ωB97M-V), so the pure singlet's gap may differ much."}}, "in_ωB97X-D3(BJ)": {"parts": [{"part": "Fe", "count": 1, "Hirshfeld_charge_e": 0.17, "Hirshfeld_spin": 1.91}, {"part": "Cp", "count": 1, "distances_Å": {"Fe–C": [2.137, 2.138, 2.172, 2.194, 2.196]}, "Hirshfeld_charge_e": 0.08, "Hirshfeld_spin": 0.05}, {"part": "Cl", "count": 1, "distances_Å": {"Fe–Cl": 2.184}, "Hirshfeld_charge_e": -0.32, "Hirshfeld_spin": 0.06}, {"part": "CO", "count": 1, "distances_Å": {"Fe–C": 1.837}, "Hirshfeld_charge_e": 0.08, "Hirshfeld_spin": -0.02}], "angles_degrees": {"C–Fe–Cl": [94], "C–Fe–Cp": [133], "Cl–Fe–Cp": [133]}, "zero_point_energy_eV": 2.575, "atoms_Å": "Fe 0.000 0.000 0.000; C 1.306 -1.736 0.326; C 0.495 -1.947 -0.826; C 0.818 -0.956 -1.798; C 1.756 -0.073 -1.217; C 2.060 -0.560 0.112; H 1.278 -2.328 1.241; H -0.250 -2.734 -0.944; H 0.356 -0.853 -2.780; H 2.203 0.801 -1.690; H 2.774 -0.114 0.804; Cl -2.132 -0.298 0.368; C 0.011 1.723 0.636; O -0.001 2.786 1.032"}}, {"species": "FeCpCl(CO)⁺", "spin": "quartet", "⟨S²⟩_in_ωB97M-V": 3.94, "spins_relaxed": ["doublet", "quartet", "sextet"], "electronic_energies_of_other_low_spins_over_this_one_eV": {"doublet": {"ωB97M-V": 0.26, "PBE0-D3(BJ)": 0.42, "r²SCAN-D4": 0.18, "B2GP-PLYP-D3(BJ)": 0.0}, "sextet": {"ωB97M-V": 0.59, "PBE0-D3(BJ)": 0.54, "r²SCAN-D4": 0.83, "B2GP-PLYP-D3(BJ)": 0.21}}, "starts_relaxed": {"by the learned potential": 72, "by DFT": 7}, "in_ωB97X-D3(BJ)": {"parts": [{"part": "Fe", "count": 1, "Hirshfeld_charge_e": 0.33, "Hirshfeld_spin": 2.87}, {"part": "Cp", "count": 1, "distances_Å": {"Fe–C": [2.153, 2.194, 2.198, 2.214, 2.224]}, "Hirshfeld_charge_e": 0.53, "Hirshfeld_spin": -0.12}, {"part": "Cl", "count": 1, "distances_Å": {"Fe–Cl": 2.082}, "Hirshfeld_charge_e": -0.11, "Hirshfeld_spin": 0.25}, {"part": "CO", "count": 1, "distances_Å": {"Fe–C": 2.002}, "Hirshfeld_charge_e": 0.25, "Hirshfeld_spin": 0.01}], "angles_degrees": {"C–Fe–Cl": [101], "C–Fe–Cp": [121], "Cl–Fe–Cp": [138]}, "zero_point_energy_eV": 2.558, "atoms_Å": "Fe 0.000 0.000 0.000; C 1.484 -1.622 0.336; C 0.671 -1.873 -0.822; C 0.943 -0.860 -1.810; C 1.816 0.064 -1.230; C 2.155 -0.414 0.121; H 1.500 -2.226 1.245; H -0.016 -2.712 -0.947; H 0.479 -0.794 -2.795; H 2.211 0.968 -1.697; H 2.841 0.079 0.812; Cl -2.029 -0.289 0.368; C 0.240 1.879 0.650; O 0.321 2.930 1.029"}}, {"species": "FeCpCl(CO)⁻", "spin": "quartet", "⟨S²⟩_in_ωB97M-V": 3.9, "spins_relaxed": ["doublet", "quartet"], "electronic_energies_of_other_low_spins_over_this_one_eV": {"doublet": {"ωB97M-V": 0.06, "PBE0-D3(BJ)": 0.18, "r²SCAN-D4": -0.25, "B2GP-PLYP-D3(BJ)": 0.03}}, "starts_relaxed": {"by the learned potential": 48, "by DFT": 6}, "in_ωB97X-D3(BJ)": {"parts": [{"part": "Fe", "count": 1, "Hirshfeld_charge_e": 0.16, "Hirshfeld_spin": 2.98}, {"part": "Cp", "count": 1, "distances_Å": {"Fe–C": [2.306, 2.307, 2.459, 2.46, 2.568]}, "Hirshfeld_charge_e": -0.46, "Hirshfeld_spin": 0.16}, {"part": "Cl", "count": 1, "distances_Å": {"Fe–Cl": 2.376}, "Hirshfeld_charge_e": -0.5, "Hirshfeld_spin": 0.08}, {"part": "CO", "count": 1, "distances_Å": {"Fe–C": 1.814}, "Hirshfeld_charge_e": -0.21, "Hirshfeld_spin": -0.22}], "angles_degrees": {"C–Fe–Cl": [105], "C–Fe–Cp": [129], "Cl–Fe–Cp": [125]}, "zero_point_energy_eV": 2.478, "atoms_Å": "Fe 0.000 0.000 0.000; C 2.293 -0.464 -1.058; C 2.268 -0.906 0.291; C 1.247 -1.896 0.414; C 0.628 -2.045 -0.859; C 1.270 -1.148 -1.765; H 2.934 0.323 -1.462; H 2.924 -0.558 1.092; H 0.975 -2.437 1.322; H -0.197 -2.721 -1.091; H 1.024 -1.018 -2.822; Cl -2.014 -0.662 1.072; C -0.120 1.802 -0.166; O -0.212 2.956 -0.267"}}], "notes_on_the_results": {"doubts": ["The quintet of FeCpCl(CO) lies too close to its triplet to be sure of its spin.", "In the reference determinant of B2GP-PLYP-D3(BJ), FeCpCl(CO)⁺ is a mixture of spins (⟨S²⟩ is 4.39, against 3.75 for a pure quartet), which makes B2GP-PLYP-D3(BJ) less sure.", "The methods disagree on the spin of FeCpCl(CO)⁻: the doublet is lower in r²SCAN-D4, by up to 0.25 eV. The relaxed FeCpCl(CO)⁻ is taken as the quartet in every method.", "In the reference determinant of B2GP-PLYP-D3(BJ), FeCpCl(CO)⁻ is a mixture of spins (⟨S²⟩ is 4.41, against 3.75 for a pure quartet), which makes B2GP-PLYP-D3(BJ) less sure.", "In the reference determinant of B2GP-PLYP-D3(BJ), FeCl(CO) is a mixture of spins (⟨S²⟩ is 4.22, against 3.75 for a pure quartet), which makes B2GP-PLYP-D3(BJ) less sure.", "In ωB97M-V, FeCl(CO)⁻ is a mixture of spins (⟨S²⟩ is 2.46, against 2.00 for a pure triplet), and no energy is corrected for that.", "In the reference determinant of B2GP-PLYP-D3(BJ), FeCp(CO) is a mixture of spins (⟨S²⟩ is 4.20, against 3.75 for a pure quartet), which makes B2GP-PLYP-D3(BJ) less sure.", "The methods disagree on the spin of FeCp(CO)⁺: the triplet is lower in r²SCAN-D4, by up to 0.03 eV. The relaxed FeCp(CO)⁺ is taken as the quintet in every method.", "In ωB97M-V, FeCp(CO)⁻ is a mixture of spins (⟨S²⟩ is 2.39, against 2.00 for a pure triplet), and no energy is corrected for that.", "The methods disagree on the spin of FeCpCl⁺: the sextet is lower in PBE0-D3(BJ) and B2GP-PLYP-D3(BJ), by up to 0.23 eV. The relaxed FeCpCl⁺ is taken as the quartet in every method.", "The methods disagree on the spin of FeCpCl⁺: in CCSD(T) the sextet, at the neutral's structure, is 0.07 eV below the relaxed quartet that is given, in electronic energy.", "In ωB97M-V, FeCpCl⁺ is a mixture of spins (⟨S²⟩ is 4.29, against 3.75 for a pure quartet), and no energy is corrected for that.", "In the reference determinant of B2GP-PLYP-D3(BJ), FeCpCl(CO)⁺ at the neutral's structure is a mixture of spins (⟨S²⟩ is 4.32, against 3.75 for a pure quartet), which makes B2GP-PLYP-D3(BJ) less sure.", "In the reference determinant of B2GP-PLYP-D3(BJ), FeCpCl(CO)⁻ at the neutral's structure is a mixture of spins (⟨S²⟩ is 1.49, against 0.75 for a pure doublet), which makes B2GP-PLYP-D3(BJ) less sure."]}, "run_times": ["ωB97X-D3(BJ) relaxations of a neutral species, with its vibrations, and its single points in four functionals and with spin–orbit coupling, and its ions at that structure, its Hartree–Fock orbitals and its dipole in small fields, in PySCF, 3 runs (12 to 14 atoms): 2,529 to 3,949 s each on 8 vCPUs (AMD EPYC, Intel Xeon).", "search over the ions' shapes, conformers and spins, with the learned potential OrbMol-v2, 5 runs (4 to 14 atoms): 23 to 149 s each on 4 vCPUs (AMD EPYC).", "ωB97X-D3(BJ) relaxations of a cation, with its vibrations, and its single points in four functionals and with spin–orbit coupling, in PySCF, 3 runs (12 to 14 atoms): 1,836 to 3,476 s each on 8 vCPUs (AMD EPYC).", "ωB97X-D3(BJ) relaxations of an anion, with its vibrations, and its single points in four functionals and with spin–orbit coupling, in PySCF, 3 runs (12 to 14 atoms): 2,266 to 4,060 s each on 8 vCPUs (AMD EPYC).", "search over shapes, conformers and spins, with the learned potential OrbMol-v2, 3 runs (4 to 13 atoms): 24 to 100 s each on 4 vCPUs (AMD EPYC).", "ωB97X-D3(BJ) relaxations of a neutral species, with its vibrations, and its single points in four functionals and with spin–orbit coupling, and its ions at that structure, its Hartree–Fock orbitals and its dipole in small fields, in PySCF, 4 runs (1 to 10 atoms): 20 to 728 s each on 4 vCPUs (AMD EPYC).", "ωB97X-D3(BJ) relaxations of a cation, with its vibrations, and its single points in four functionals and with spin–orbit coupling, in PySCF, 4 runs (1 to 10 atoms): 14 to 537 s each on 4 vCPUs (AMD EPYC).", "ωB97X-D3(BJ) relaxations of an anion, with its vibrations, and its single points in four functionals and with spin–orbit coupling, in PySCF, 3 runs (1 to 10 atoms): 13 to 564 s each on 4 vCPUs (AMD EPYC, Intel Xeon).", "ωB97X-D3(BJ) relaxations of an anion, in PySCF (2 atoms): 14 s on 4 vCPUs (AMD EPYC)."]}